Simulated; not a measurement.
{"formula": "NbRh3", "space_group": "Pm-3m", "property": "lattice thermal conductivity", "of": {"temperature_K": 600}, "method": {"name": "the phonons' Boltzmann equation with three-phonon, four-phonon and isotope scattering but none by electrons, and wave-like tunnelling between branches, on forces from r²SCAN", "program": "The DFT code, phono3py 4.13 and FourPhonon 1.3, with our own scripts for the force constants", "known_error": "In our test on six metals, against the lattice's part in published calculations that have the electrons' scattering, three came within 15% and three were about 2 to 4 times too high, and four carbides and nitrides that we checked for their high values were 4 to 9 times too high."}, "notes": ["The conductivity is a mean over directions, for the perfect lattice as it is at 0 K, whether or not that survives to this temperature.", "The force constants were fitted to the forces in 72 randomly displaced supercells, without the long-range forces of Born charges, which need a gap.", "In r²SCAN the crystal has no gap, or one of under 0.1 eV. Heat that electrons carry, which is most of a good metal's, is left out, and so is their scattering of phonons. In our test, InAs, InSb and black phosphorus, whose calculated gaps are under 0.1 eV, came within 13% of their measured conductivities. Cu, TiC and θ-TaN came within 15% of the lattice's part in published calculations that have that scattering, but W was 4 times as high. Al was about 2 to 3.5 times as high as published even without it.", "The strongest bonds set the cubic forces' share, which says little of a loosely held atom.", "The carriers' medians are weighted by the heat that each mode carries, and that of the free path needn't be the product of the other two. These medians follow whichever modes still carry the heat, so more scattering can raise them.", "Branches are counted from the lowest at each wavevector.", "The phonons' mesh has 3,375 wavevectors, and a listed mode's share of the heat is that of all its equivalent wavevectors together. The modes nearest Γ also stand for the longer waves that the mesh misses, so their shares, and those of the lowest frequencies, depend on the mesh. The four-phonon rates are sampled at random, so the lifetime and share of a mode that is scattered mostly that way can be far off.", "Tunnelling between branches is in the conductivity, and is left out of the shares of the heat and of the medians. Tunnelling isn't calculated again for any figure in grains, with one isotope or without four-phonon scattering.", "The grains' walls are taken to scatter every phonon.", "The heat capacity and the diffusivity too are the vibrations' alone.", "The supercells' electrons are smeared by 0.2 eV, which weakens any anomaly that comes from the Fermi surface.", "Wavevectors q are in the reciprocal axes of the conventional cell.", "The remaining notes are on the crystal's structure and ground state.", "A real form can lie above another if it is made at high pressure or temperature. DFT can also misrank two forms, as r²SCAN puts rutile above anatase, and hcp Co above bcc."], "caution": "Some of these results are doubtful; see the notes after them.", "values": {"conductivity_W_per_m_K": 14, "isotopically_pure_conductivity_W_per_m_K": 14, "conductivity_in_100_nm_grains_W_per_m_K": 11, "lattice_thermal_diffusivity_mm2_per_s": 4.9, "isochoric_heat_capacity_MJ_per_m3_K": 2.82, "heat_carriers": {"median_free_path_nm": 15, "median_speed_km_per_s": 2.3, "median_lifetime_ps": 7.2, "percent_of_heat_capacity_that_carries_half_the_heat": 9.5}, "frequency_below_which_heat_is_carried_cm-1": {"50%": 135, "90%": 180}, "percent_of_heat_by_frequency_cm-1": {"0 to 40": 6, "40 to 60": 2, "60 to 80": 5, "80 to 100": 7, "100 to 120": 14, "120 to 140": 21, "140 to 160": 22, "160 to 180": 12, "180 to 200": 7, "over 200": 3}, "percent_of_heat_by_branch": {"1": 17, "2": 18, "3": 27, "4": 7, "5": 6, "6": 7, "7 to 12": 18}, "modes_that_carry_the_most_heat": [{"branch": 3, "at": "q = (1/15, 0, 0)", "equivalent_wavevectors": 6, "frequency_cm-1": 34, "speed_km_per_s": 5.9, "lifetime_ps": 43, "percent_of_heat": 2.6}, {"branch": 3, "at": "q = (1/5, 2/15, 1/15)", "equivalent_wavevectors": 48, "frequency_cm-1": 128, "speed_km_per_s": 5.0, "lifetime_ps": 10, "percent_of_heat": 2.2}, {"branch": 3, "at": "q = (4/15, 2/15, 1/15)", "equivalent_wavevectors": 48, "frequency_cm-1": 148, "speed_km_per_s": 4.0, "lifetime_ps": 9.5, "percent_of_heat": 1.4}, {"branch": 1, "at": "q = (1/15, 1/15, 0)", "equivalent_wavevectors": 12, "frequency_cm-1": 26, "speed_km_per_s": 3.1, "lifetime_ps": 44, "percent_of_heat": 1.3}, {"branch": 3, "at": "q = (2/15, 2/15, 1/15)", "equivalent_wavevectors": 24, "frequency_cm-1": 108, "speed_km_per_s": 5.6, "lifetime_ps": 8.8, "percent_of_heat": 1.2}, {"branch": 3, "at": "q = (1/5, 2/15, 2/15)", "equivalent_wavevectors": 24, "frequency_cm-1": 142, "speed_km_per_s": 4.8, "lifetime_ps": 12, "percent_of_heat": 1.2}, {"branch": 3, "at": "q = (1/5, 1/15, 0)", "equivalent_wavevectors": 24, "frequency_cm-1": 106, "speed_km_per_s": 5.2, "lifetime_ps": 9.3, "percent_of_heat": 1.1}, {"branch": 3, "at": "q = (1/5, 1/15, 1/15)", "equivalent_wavevectors": 24, "frequency_cm-1": 114, "speed_km_per_s": 5.3, "lifetime_ps": 9.2, "percent_of_heat": 1.1}], "heat_capacity_weighted_anharmonic_linewidth_percent_of_frequency": 0.72, "cubic_forces_at_classical_thermal_displacements_percent_of_harmonic": 19, "four_phonon_percent_of_heat_carrying_phonons_scattering": 36, "tunnelling_percent_of_conductivity": 1}, "structure": {"cell": {"a": 3.866}, "sites": [["Nb", "1a", 0, 0, 0], ["Rh", "3c", 0, 0.5, 0.5]], "relaxed_in": "r²SCAN", "starting_structure": "a measured one from the Crystallography Open Database"}, "ground_state": {"method": "r²SCAN", "program": "dft", "energy_above_hull_meV_per_atom": 7, "magnetic_order": "none"}, "notes_on_the_results": {"notes": ["Its phonons live so long that scattering by electrons, which is left out, may well dominate. So the conductivity may be several times too high, and fall too fast with temperature.", "The conductivity would be 121% higher without four-phonon scattering, and 6% lower in the relaxation-time approximation. The rise without four-phonon scattering is more than those collisions' share suggests, partly since it rests on modes with little other scattering, which are sampled coarsely.", "Our own correction for the longest sound waves, which phono3py's mesh samples poorly, gives 3% of the conductivity.", "A separate calculation of its harmonic spectrum, by frozen waves, found no imaginary mode at its own wavevectors.", "The remaining notes are on the crystal's structure and ground state.", "The crystal lies 7 meV per atom above another structure of this formula, one from the Materials Project in space group P6_3/mmc."]}, "run_times": {"this_property": ["Drawing of randomly displaced supercells: 1 s on 4 vCPUs (Intel Xeon).", "r²SCAN single point, 70 runs: from 10 s (20 atoms, 60 k-points) to 1.7 min (32 atoms, 80 k-points) on 16 vCPUs, summing to 43 min.", "r²SCAN single point, 6 runs (16 atoms): from 19 s (4×4×4 k-mesh) to 27 s (75 k-points) on 4 vCPUs (AMD EPYC), summing to 2.4 min.", "phono3py and FourPhonon, phonon Boltzmann transport with three-phonon scattering and randomly sampled four-phonon processes, after a fit of force constants to given forces (4 atoms, 3,375 three-phonon q-points): 94 s on 16 vCPUs (AMD EPYC).", "Together these used 12 vCPU-hours."]}}